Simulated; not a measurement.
{"formula": "ScPd5Ga", "space_group": "P4/mmm", "property": "orbital make-up of the electronic states", "method": {"name": "r²SCAN, with Löwdin's projections of the states", "program": "our DFT code", "known_error": "In our tests on 61 crystals, our DFT code and VASP agreed within 0.05 eV on a centre and 1 point on a share nine times in ten, but another choice of orbitals often changes a share by 10 to 60% of itself, and typically moves a centre by 0.1 eV, or by 0.3 for an early metal's d and 0.7 for a metal's p."}, "notes": ["Our DFT code projects the states on free atoms' orbitals, made orthogonal by Löwdin's method, and our own script averages over energy, so counts and shares are approximate.", "A shell's centre is the mean energy of the middle 80% of its filled states, over all its element's atoms, and its marks are the means around their 10% and 90% points. Its count includes its share of the bonds, so a formally empty shell has one too.", "Energies are from the Fermi level, and states are counted down to −12 eV, or −17 for Sc 3d, Ga 4s and Ga 4p. A shell may have gaps between its marks, so its centre is a mean and needn't be a level. Weight in a distant band can pull a mark far out, and the centre too.", "Densities of states are of both spins, and are converged to about 5%, except beside narrow peaks and in dips. Those at the Fermi level are averaged over about 0.1 eV, so beside a steep edge they take in its tail.", "The rest of the states lies in shells that aren't named, such as most elements' outer s, or in no orbital, as between the atoms. Most metals' empty p shells aren't projected on, so their neighbours' counts and shares take in part of that weight.", "The d shell of Sc is wide enough to take in part of the neighbours' states, so its weight in the filled states and at the Fermi level can be too high."], "structure": {"cell": {"a": 4.018, "c": 6.938}, "sites": [["Sc", "1a", 0, 0, 0], ["Pd", "1c", 0.5, 0.5, 0], ["Pd", "4i", 0, 0.5, 0.2831], ["Ga", "1d", 0.5, 0.5, 0.5]], "relaxed_in": "r²SCAN", "starting_structure": "a calculated one from the Alexandria database"}, "values": {"filled_shells": {"Sc 3d": {"electrons_per_atom": 1.7, "centre_eV": -2.44, "lower_mark_eV": -4.3, "upper_mark_eV": -0.4}, "Pd 4d": {"electrons_per_atom": 9.3, "centre_eV": -2.62, "lower_mark_eV": -4.3, "upper_mark_eV": -1.0}, "Ga 4s": {"electrons_per_atom": 1.1, "centre_eV": -6.89, "lower_mark_eV": -8.1, "upper_mark_eV": -2.1}, "Ga 4p": {"electrons_per_atom": 2.1, "centre_eV": -3.03, "lower_mark_eV": -5.0, "upper_mark_eV": -0.4}}, "states_at_the_fermi_level_per_eV_per_atom": 0.37, "mean_states_per_eV_per_atom_in_ranges_from_the_fermi_level": {"−1.5 to 0 eV": 1.05, "−0.3 to 0 eV": 0.49, "0 to 0.3 eV": 0.28, "0 to 1.5 eV": 0.17}, "shares_at_the_fermi_level_percent": {"Pd 4d": 33, "Sc 3d": 21, "Ga 4p": 16, "Ga 4s": 3, "the rest": 27}, "states_at_the_fermi_level_per_eV_per_atom_of_its_element": {"Sc 3d": 0.54, "Pd 4d": 0.17, "Ga 4s": 0.077, "Ga 4p": 0.43}}, "ground_state": {"method": "r²SCAN", "program": "our DFT code", "energy_above_hull_meV_per_atom": 47, "magnetic_order": "none"}, "notes_on_the_results": {"notes": ["Within 1.5 eV of the Fermi level the density of states, per eV and atom and averaged over about 0.1 eV, is highest (2.04) at the lower end of that range. Within 1.5 eV of the Fermi level it is lowest (0.086) at +1.25 eV."]}, "run_times": {"this_property": ["Our DFT code, r²SCAN single point with density of states (7 atoms, 405 k-points, 2,560-point k-mesh for the density of states): 36 s on 4 vCPUs (AMD EPYC)."]}}